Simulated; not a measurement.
{"formula": "Nb6MnRh", "space_group": "I4/mmm", "property": "relaxed structure and formation energy", "method": {"name": "r²SCAN", "program": "dft", "known_error": "On magnetic metals in our tests, it missed measured formation enthalpies by 0.08 eV per atom and volumes by 2% on average. Its competing phases and elements may have used any of our builds. Put on one zero, their energies agreed within 0.13 meV per atom in nine of ten, but about one magnetic run in fifty ended in another state."}, "notes": ["A learned potential took the relaxation's first steps, and DFT finished it. No distortion of lower symmetry was looked for, except any that an order of spins or orbitals brings, so the crystal may be unstable against one.", "The hull is built from a list of measured and predicted phases of these elements, in the same method. Most of those were relaxed by a learned potential and then loosely by DFT, which in a few left the potential's cell as it was.", "In our tests the cohesive energies of 22 transition metals missed by 0.4 eV per atom on average, and a compound carries its elements' errors in proportion.", "The states at the Fermi level are averaged over about 0.1 eV.", "A label such as Nb1 counts that element's sites, in the structure's order.", "The formation energy is relative to bcc Nb, antiferromagnetic δ-Mn (lower in r²SCAN than its usual form) and fcc Rh.", "Our list of phases has no other structure of this formula, so none was compared.", "r²SCAN can give a metal moments that are too large, or that the real one lacks, and can choose the wrong order."], "structure": {"cell": {"a": 4.604, "c": 12.757}, "sites": [["Nb", "4e", 0, 0, 0.2461], ["Nb", "8g", 0, 0.5, 0.1238], ["Mn", "2a", 0, 0, 0], ["Rh", "2b", 0, 0, 0.5]], "relaxed_in": "r²SCAN", "before_relaxation": {"source": "a calculated one from the Alexandria database", "space_group": "I4/mmm", "cell": {"a": 4.584, "c": 12.885}, "sites": [["Nb", "4e", 0, 0, 0.2477], ["Nb", "8g", 0, 0.5, 0.1208], ["Mn", "2a", 0, 0, 0], ["Rh", "2b", 0, 0, 0.5]]}}, "values": {"formation_energy_eV_per_atom": -0.102, "energy_above_hull_meV_per_atom": 73, "cohesive_energy_eV_per_atom": 6.01, "band_gap_eV": 0.0, "states_at_fermi_level_per_eV_per_atom": 0.62, "unenhanced_sommerfeld_coefficient_mJ_per_K2_per_mol_of_atoms": 1.45, "density_g_per_cm3": 8.79, "volume_Å3_per_atom": 16.9, "magnetic_order": "antiferromagnetic", "kind_of_order_is_decided_in_this_method": true, "net_moment_μB_per_formula_unit": 0.0, "dimensions_of_bonding": 3, "is_polar": false, "nearest_neighbours_Å": {"Nb–Nb": 2.78, "Nb–Mn": 2.79, "Nb–Rh": 2.79}, "neighbours": {"Nb1": "12 Nb (4 at 2.78, 4 at 2.84 and 4 at 3.26 Å), 1 Mn at 3.14 Å and 1 Rh at 3.24 Å", "Nb2": "10 Nb at 2.78 to 3.26 Å, 2 Mn at 2.79 Å and 2 Rh at 2.79 Å", "Mn": "10 Nb (8 at 2.79 and 2 at 3.14 Å) and 4 Rh at 3.26 Å", "Rh": "10 Nb (8 at 2.79 and 2 at 3.24 Å) and 4 Mn at 3.26 Å"}, "lowest_mixture_of_other_formulas": [{"formula": "Nb8Rh", "space_group": "I4/mmm", "share_of_atoms": 0.829, "formation_energy_eV_per_atom": -0.157, "structure_is_from": "OQMD"}, {"formula": "Mn3Rh", "space_group": "Pm-3m", "share_of_atoms": 0.132, "formation_energy_eV_per_atom": -0.331, "structure_is_from": "the Materials Project"}, {"formula": "NbMn2", "space_group": "Ama2", "share_of_atoms": 0.04, "formation_energy_eV_per_atom": -0.037}], "energy_above_that_mixture_meV_per_atom": 73}, "run_times": {"relaxation_and_ground_state": ["The learned potential PET-OMat, first guess at the structure, which DFT may not use (8 atoms): 8 s on 4 vCPUs (Intel Xeon).", "r²SCAN single point, 6 runs (spin-polarised): from 5 s (8 atoms, 75 k-points) to 63 s (8 atoms, 800 k-points) on 4 vCPUs, summing to 3.2 min.", "r²SCAN single point, 3 runs (16 atoms, spin-polarised): from 7 s (128 k-points, light settings) to 14 s (324 k-points) on 16 vCPUs (AMD EPYC), summing to 30 s.", "r²SCAN relaxation, 3 runs (spin-polarised): from 10 s (8 atoms, 256 k-points, 6 steps) to 27 s (16 atoms, 144 k-points, 5 steps) on 16 vCPUs, summing to 49 s.", "r²SCAN single point with band energies (16 atoms, 324 k-points, bands at 103 k-points, spin-polarised): 51 s on 16 vCPUs (Intel Xeon).", "Together these used 48 vCPU-minutes."]}}